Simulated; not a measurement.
{"formula": "Cs2HgSn3Se8", "space_group": "P2_12_12_1", "property": "a calculation that gave no result", "of": "relaxed structure and ground state", "method": {"name": "HSE06", "program": "VASP 6.6.1", "in_general": "The crystal is relaxed with density functional theory in VASP, a plane-wave PAW code, using HSE06, a hybrid functional with a quarter of exact exchange at short range, with spin. DFT starts from a learned potential's guess (PET-MAD or PET-OMat) where that lies near the starting structure, and from the starting structure too where the guess goes far. A few collinear magnetic orders are tried wherever a moment survives, and the relaxation keeps the starting symmetry unless such an order lowers it. All this is at 0 K, for perfectly ordered crystals, without zero-point energy, spin–orbit coupling, a Hubbard U or long-range dispersion forces. VASP gives the energies, forces and stresses, and our own optimiser moves the atoms and the cell, with the stress corrected for the finite cutoff."}, "notes": ["Its times may leave out other runs that it had begun."], "structure": {"relaxed_in": null, "starting_structure": "a measured one from the Crystallography Open Database", "before_relaxation": {"space_group": "P2_12_12_1", "cell": {"a": 7.92, "b": 12.666, "c": 18.538}, "sites": [["Cs", "4a", 0.2402, 0.1832, 0.1584], ["Cs", "4a", 0.2488, 0.1242, 0.5498], ["Hg", "4a", 0.0189, 0.9973, 0.3472], ["Sn", "4a", 0.01, 0.4798, 0.6531], ["Sn", "4a", 0.2326, 0.4255, 0.9847], ["Sn", "4a", 0.2382, 0.4464, 0.3223], ["Se", "4a", 0.0059, 0.1164, 0.9496], ["Se", "4a", 0.0127, 0.1059, 0.7381], ["Se", "4a", 0.027, 0.8781, 0.2291], ["Se", "4a", 0.0354, 0.8682, 0.4592], ["Se", "4a", 0.2345, 0.6315, 0.1593], ["Se", "4a", 0.2362, 0.6218, 0.9526], ["Se", "4a", 0.2376, 0.8602, 0.8518], ["Se", "4a", 0.2431, 0.6429, 0.3557]]}}, "notes_on_the_results": {"notes": ["The cell is over our size limit for HSE06 in VASP, which counts its volume, electrons and k-points."]}, "run_times": {"this_calculation": ["The learned potential PET-MAD, first guess at the structure, which DFT may not use (56 atoms): 12 s on 4 vCPUs (AMD EPYC).", "VASP, r²SCAN single point (56 atoms, 4 k-points, spin-polarised, light settings): 36 min on 16 vCPUs (AMD EPYC).", "The learned potential PET-OMat, finite-difference Hessian to precondition DFT's relaxation, 3 runs (56 atoms): 17 to 19 s each on 4 vCPUs, summing to 55 s.", "VASP, r²SCAN relaxation, 2 runs (56 atoms, 4 k-points): 59 min (3 steps) and 3.1 h (10 steps) on 16 vCPUs (AMD EPYC).", "VASP, r²SCAN relaxation (56 atoms, 12 k-points, 3 steps): 75 min on 32 vCPUs (AMD EPYC).", "Together these used 115 vCPU-hours."]}}